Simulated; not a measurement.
{"formula": "Nb2NiSe4", "space_group": "C2/m", "property": "Bader charges", "method": {"name": "r²SCAN, with Bader's analysis of the density", "program": "our DFT code", "known_error": "In our tests on over 100 crystals, our DFT code's and VASP's mean charges of an element differed by 0.01 e in the median, and by about 0.3 e at most, in perchlorates, where our DFT code's match a calculation with all the electrons."}, "notes": ["A Bader charge is not an oxidation state: in a salt it's usually smaller, and in an alloy it also counts how the atoms share the space.", "Our own script averages the atoms' charges, and gives any maximum of the density on a bond between two like atoms of a non-metal or metalloid to those atoms.", "Electrons between the atoms, as in an electride, count as an atom's unless the density has a maximum there.", "The remaining notes are on the crystal's structure and ground state.", "Without a U, r²SCAN can turn an insulating sulfide or selenide with moments into a metal, as r²SCAN did GaV₄S₈ in our tests, though most such metals had no gap in HSE06 either.", "r²SCAN can give a metal moments that are too large, or that the real one lacks, and can choose the wrong order."], "caution": "The crystal's structure or ground state is in some doubt; see the notes after the results.", "structure": {"cell": {"a": 13.549, "b": 3.533, "c": 6.336, "beta": 117.22}, "sites": [["Ni", "2a", 0, 0, 0], ["Nb", "4i", 0.255, 0, 0.315], ["Se", "4i", 0.1006, 0, 0.4436], ["Se", "4i", 0.3665, 0, 0.0263]], "relaxed_in": "r²SCAN", "starting_structure": "a calculated one from the Alexandria database"}, "values": {"mean_charges_e": {"Ni": 0.6, "Nb": 1.37, "Se": -0.83}, "mean_basin_volumes_Å3": {"Ni": 11.6, "Nb": 14.1, "Se": 23.8}}, "ground_state": {"method": "r²SCAN", "program": "our DFT code", "energy_above_hull_meV_per_atom": 67, "magnetic_order": "antiferromagnetic"}, "notes_on_the_results": {"notes": ["The remaining notes are on the crystal's structure and ground state.", "In its magnetic order, a distortion strains the crystal by up to 0.5% and shifts atoms by up to 0.03 Å, which is averaged out in the structure that is given."]}, "run_times": {"this_property": ["Our DFT code, r²SCAN single point with Bader charges (14 atoms, 392 k-points, spin-polarised): 91 s on 16 vCPUs (AMD EPYC)."]}}